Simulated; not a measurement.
{"formula": "Sc2IrSi", "space_group": "P2_1/m", "property": "optical response and colour of a metal", "method": {"name": "r²SCAN", "program": "dft", "known_error": "In our tests on 21 metals, its reflectance near 633 nm missed the measured one by 4 percentage points in the median, but by 19 to 28 in copper, TiN and AuAl₂, and in an earlier test by 38 in VN."}, "notes": ["The spectrum is that of independent particles, without local fields or spin–orbit coupling. The free electrons' damping isn't calculated, but taken as 0.1 eV. The transitions between bands are smeared by 0.1 eV, and their lifetimes, which would smooth peaks and dips, are left out.", "A reflectance is a flat surface's at normal incidence, and the colour is that of its mirror reflection in daylight. They and ε are means over polarisations. The film is free-standing and has that mean ε, and the sunlight is AM1.5G. The sphere is far smaller than the wavelength, and a value for a range is a mean over photon energy.", "The lowest plasmon is taken as the first energy at which ε₁ rises through zero with an ε₂ under 2, or under 5 if that zero is sharp. The strongest peak of energy loss can lie far higher. Over 8 eV ε₁ often grazes zero, so the plasmon can be many eV wide, and another zero could have counted. Its energy hasn't been tested against measurement."], "structure": {"cell": {"a": 5.517, "b": 4.339, "c": 6.552, "beta": 114.25}, "sites": [["Sc", "2e", 0.1476, 0.25, 0.3991], ["Sc", "2e", 0.2449, 0.25, 0.913], ["Ir", "2e", 0.6284, 0.25, 0.329], ["Si", "2e", 0.6566, 0.25, 0.758]], "relaxed_in": "r²SCAN", "starting_structure": "a calculated one from the Alexandria database"}, "values": {"unscreened_plasma_energy_of_free_electrons_eV": 3.22, "least_unscreened_plasma_energy_over_polarisations_eV": 2.04, "polarisation_of_plasmon_and_onset": "in the direction in which the crystal conducts best", "lowest_plasmon_eV": 15.43, "interband_onset_eV": null, "reflectance_percent": {"450 nm": 45, "550 nm": 47, "633 nm": 51, "650 nm": 51}, "permittivity_at_633_nm": {"ε1": 2.7, "ε2": 19}, "interband_ε2": {"0.5 eV": 32, "0.75 eV": 33, "1 eV": 29, "1.25 eV": 30, "1.5 eV": 22, "2 eV": 18, "3 eV": 13, "5 eV": 11}, "colour_CIELAB": {"L*": 75, "a*": 2, "b*": 3, "C*": 3}, "sunlight_absorbed_by_an_opaque_piece_percent": 48, "daylight_through_a_10_nm_film_percent": 29, "width_of_hyperbolic_range_eV": 0.0, "absorption_of_a_small_sphere_in_water_um2_per_um3": {"400 to 700 nm": 15, "700 to 1350 nm": 4.9}, "mean_interband_ε2_from_800_to_2500_nm": 29}, "ground_state": {"method": "r²SCAN", "program": "dft", "energy_above_hull_meV_per_atom": 102, "magnetic_order": "none"}, "notes_on_the_results": {"notes": ["The free electrons' plasma energy is 3.22 eV (4.3 at 3° from c, 3.0 along b and 2.0 nearly perpendicular to the bc plane). The plasmon is given for light polarised in the direction in which the crystal conducts best. That polarisation's ε₁ first rises through zero at 2.29 eV, but with an ε₂ of 13 that is too damped to count as a plasmon. The lowest zero that is sharp, or has little loss, is the plasmon at 15.43 eV.", "For light polarised in the direction in which the crystal conducts best, the ε₂ of the transitions between bands is already over 1 at 0.3 eV, the lowest energy that is looked at, so no onset is given. A clear window, in which it stays under 1 just above the plasmon, is looked for only where the plasmon lies under 5 eV.", "At 633 nm, by axis, ε is −3.7 + 16i nearly perpendicular to the ab plane, 5.4 + 26i along b and 6.5 + 14i at 9° from a. Depending on the polarisation, the reflectance runs from 43 to 55%, a contrast of 12 points.", "The absorption of a small sphere of it in water has no strong, clear peak between 0.5 and 5 eV, but rises to 45 μm² per μm³ by 5 eV. The sphere's plasmon needs ε₁ near −3.5 and a small ε₂.", "From 0.3 eV, the lowest energy that is looked at, to 2.86 eV, ε₁ is negative for one polarisation and positive for another, and that is the widest of several such stretches. But to count as hyperbolic it has to be larger in size than ε₂ in both, and no such range is 0.05 eV wide. Within that stretch it comes nearest at 1.39 eV, where ε is −13 + 29i nearly perpendicular to the ab plane and 12 + 26i along b."]}, "run_times": {"this_property": ["r²SCAN single point with independent-particle optics (8 atoms, 420 k-points, 210-point k-mesh for the optics, 117 bands, k·p interpolation between the k-points): 2.5 min on 4 vCPUs (Intel Xeon)."]}}